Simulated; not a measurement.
{"subject": "A step of wet etching: the Ge–Ge bond of GeH₂(GeH₃)–GeH₃, attacked in water by water, with 1 further water molecule", "context": "The cluster is a free molecule that stands for one site of germanium, with no lattice to hold it. The etchant is met in rinses and every aqueous bath. Clusters and etchants are crossed systematically, so this needn't be a workable etch, and one step's rate isn't a film's etch rate.", "cluster_smiles": "[GeH3][GeH2:1][GeH3:2]", "etchant_smiles": "[OH2:3]", "numbered_atoms": "1 is the centre, 2 leaves it, and 3 or an atom like it attacks. Protons on N, O, S and halogens are free to move, so the names are of the starting forms.", "total_charge": 0, "method": {"search": "A learned potential (OrbMol-v2), with a correction for the solvent that we fitted to DFT, searched at random for the complexes, intermediates and saddles, with protons passing directly or by way of the other molecules. It kept only paths on which the named etchant breaks the named bond, though a water may bind the centre too, and which leave the cluster's other bonds whole. So an attack by another of the molecules, on another bond or on a capping group may be faster. Most of that search ran on a quicker network that we taught to copy the potential, which then refined the lowest. All structures are closed shells, so no path by way of radicals, or of the solid's own electrons and holes, was searched.", "structures_and_vibrations": "B3LYP-D4 in PySCF, in a C-PCM continuum of water with SMD's radii (but at least 2 Å for metals), then converged the lowest candidates, followed each saddle downhill to both its ends by relaxations in short steps, and gave the vibrations, by differences of its forces. Its basis is def2-SVP on H to F, and def2-TZVP on heavier atoms without the main groups' f functions, with diffuse functions on N, chalcogens and halogens. Every structure, vibration and energy here is from DFT or beyond. ", "energies": "Final energies are single points by PySCF, in the def2-TZVPD basis with density fitting, in SMD's continuum of water at 25 °C, with SMD18's radii for Br and I and at least 2 Å for each metal. Elements past Kr have def2's scalar-relativistic core potentials, and there is no other relativity, no spin–orbit coupling and no counterpoise correction. The second continuum is C-PCM, with 1.2 times the van der Waals radii (1.32 Å for H, and at least 2.4 Å for metals) and no surface tensions. The values in a vacuum are on the same structures. There most ions with two or more negative charges don't bind their last electrons, which only the basis holds in. CCSD(T) is a composite estimate of its basis limit in a vacuum, with ωB97M-V's solvation energy added: Hartree–Fock in quadruple zeta, MP2's correlation extrapolated from triple and quadruple zeta (both by PySCF), and Psi4's DLPNO-CCSD(T) less its local MP2 in triple zeta, with its normal cut-offs, but for a tight one on pairs and looser ones on triples. The bases are jun-cc-pV(n+d)Z for H, B to F and Al to Cl, cc-pwCVnZ for the d block, and aug-cc-pwCVnZ less its highest diffuse shell for the heavier p block, with core potentials from Cu on. The d block's outer cores and the heavier p block's d shells are correlated, and other cores are frozen. On 14 small reactions of ours, the local approximation was 0.014 eV (0.6% of their mean size) from canonical CCSD(T) on average, and at most 0.04 eV (3%), and bound every complex a little too weakly.", "charges_and_bond_orders": "Charges, Wiberg's bond orders (both in intrinsic atomic orbitals) and frontier levels are ωB97M-V's in SMD. Atoms are numbered by their lines in that point's own structure, and angles are in degrees.", "free_energies": "A free energy adds to each method's energy the zero-point and thermal terms of a rigid rotor and harmonic oscillator, with Grimme's free-rotor entropy for soft modes, at 1 mol/L. Each state is the lowest arrangement that was found for it, with no symmetry number or entropy of conformers, so values are for one bond. Changes of conformer and of hydrogen bonds, the moves of protons away from an intermediate's centre or within the reactants' and products' complexes, and a metal's uptake of water are all taken to be fast.", "barriers_and_rates": "The barrier is the largest rise in free energy along the path, from the separate reactants, their complex, or any intermediate that is reached before that rise's top. B3LYP-D4, with estimated thermal terms, judges which minima off the path are so reached. But where such a minimum seemed deep enough to raise the barrier, and its way in lay within about 30 kJ/mol of that top, ωB97M-V at 25 °C settles it for all methods. Every method's barrier is along the path that is lowest by ωB97M-V, which needn't be its own lowest. Rates are Eyring's, with no tunnelling or recrossing. The continuum is that of pure water at 25 °C at every temperature, which is a rough stand-in for a hot or concentrated bath, and its own entropy is counted in the energy. Bringing molecules together costs a gas's entropy here, so a barrier from the separate reactants probably grows too fast with temperature, by roughly 15 kJ/mol in 100 K, and these rates give no reliable activation energy."}, "known_errors": "These calculations missed their check against measurements, in every method. On 31 measured rates of molecules in water, ωB97M-V's barriers are 13 kJ/mol (17%) off on average, which is over a hundredfold in rate. It orders 49 of 53 clearly different pairs of molecules' rates rightly, but its differences are about as far off as the measured ones are large. Against 19 etch rates of Si, Ge and their compounds, each taken as one site's barrier, it's 27 kJ/mol (30%) off, and orders only 16 of 21 clear pairs rightly, so it doesn't predict selectivities. Its 22 activation energies are 30 kJ/mol (51%) too low on average. No molecule tested an oxidation, fluoride's attack on Si, or any bond of Si or Ge but Si–O, and nothing tested HfO₂, ZrO₂, a low-k film or any III–V compound but AlN. For bonds of Ge, ωB97M-V rightly makes SiGe slower than Si in TMAH, but with a barrier 40 kJ/mol (46%) too high. That of Ge in H₂O₂ is 57 (83%) too high, which wrongly makes it slower than Si there, though it really etches far faster. In our own tests, three new searches in place of the one, with an earlier and less thorough way of following them up, moved 102 barriers by 4 kJ/mol (6%) on average, 13 of them by over 10, and by at most 26. Converging and vibrating the structures again in a triple-zeta basis on every atom moved 21 smaller cases' barriers by 1.2 kJ/mol (1.4%) on average, and by at most 4. The forces leave out the grid's response. Adding it, on a finer grid, moved 34 structures' free energies by 0.3 kJ/mol on average (0.4% of a typical barrier), and by at most 3.", "separate_reactants": {"about": "The zero of every level is the cluster alone at 1 mol/L, and the etchant together with its waters at 27.7 mol/L, which is pure water's 55.3 shared among such clusters, each in the continuum.", "cluster": {"centre": "Ge2", "centre's_charge": 0.15, "centre's_neighbours": [{"atoms": "Ge2–Ge3", "group": "GeH₃, which leaves", "length_ang": 2.437, "bond_order": 0.99, "charge": 0.28}, {"atoms": "Ge2–Ge1", "group": "GeH₃", "length_ang": 2.437, "bond_order": 0.99, "charge": 0.28, "angle_from_the_leaving_atom": 111}, {"atoms": "Ge2–H7", "group": "H", "length_ang": 1.546, "bond_order": 0.97, "charge": -0.08, "angle_from_the_leaving_atom": 110}, {"atoms": "Ge2–H8", "group": "H", "length_ang": 1.546, "bond_order": 0.97, "charge": -0.08, "angle_from_the_leaving_atom": 110}], "highest_filled_eV": -9.348, "lowest_empty_eV": 1.337}, "etchant_with_its_waters": {"molecules": "2 H₂O", "highest_filled_eV": -11.431}}, "mechanism": "direct: no adduct of the new group was found to lie on the path", "lowest_path_found": [{"point": "the reactants' complex", "molecules": "Ge₃H₈ + 2 H₂O", "free_energy_at_25_C_kJ_per_mol": {"ωB97M-V": 19.4, "PBE0-D3(BJ)": 17.4, "r²SCAN-D4": 19.2, "LC-ωPBE-D3(BJ)": 18.6, "ωB97M-V in C-PCM": 32.5}, "energy_without_thermal_terms_by_ωB97M-V_kJ_per_mol": -17.9, "centre": "Ge2", "centre's_charge": 0.14, "centre's_neighbours": [{"atoms": "Ge2–Ge3", "group": "GeH₃, which leaves", "length_ang": 2.437, "bond_order": 0.99, "charge": 0.27}, {"atoms": "Ge2–Ge1", "group": "GeH₃", "length_ang": 2.436, "bond_order": 1.0, "charge": 0.28, "angle_from_the_leaving_atom": 112}, {"atoms": "Ge2–H9", "group": "H", "length_ang": 1.545, "bond_order": 0.96, "charge": -0.08, "angle_from_the_leaving_atom": 111}, {"atoms": "Ge2–H10", "group": "H", "length_ang": 1.547, "bond_order": 0.97, "charge": -0.07, "angle_from_the_leaving_atom": 109}]}, {"point": "saddle 1", "what": "Between the two ends of its descents, Ge2–O5 forms, Ge2–Ge3 breaks and H17 moves from O5 to Ge3.", "unstable_mode_per_cm": "160i", "that_mode_mostly_changes": ["Ge3–H17", "Ge2–Ge3", "Ge2–O5"], "free_energy_at_25_C_kJ_per_mol": {"ωB97M-V": 191.4, "PBE0-D3(BJ)": 186.7, "r²SCAN-D4": 183.2, "LC-ωPBE-D3(BJ)": 209.0, "ωB97M-V in C-PCM": 192.0}, "energy_without_thermal_terms_by_ωB97M-V_kJ_per_mol": 156.0, "centre": "Ge2", "centre's_charge": 0.54, "centre's_neighbours": [{"atoms": "Ge2–Ge3", "group": "GeH₃, which leaves", "length_ang": 3.02, "bond_order": 0.39, "charge": -0.24}, {"atoms": "Ge2–Ge1", "group": "GeH₃", "length_ang": 2.434, "bond_order": 0.97, "charge": 0.29, "angle_from_the_leaving_atom": 85}, {"atoms": "Ge2–O5", "group": "OH₂", "length_ang": 2.022, "bond_order": 0.45, "charge": -0.67, "hydrogen_bonds_accepted": 0, "angle_from_the_leaving_atom": 77}, {"atoms": "Ge2–H9", "group": "H", "length_ang": 1.567, "bond_order": 0.88, "charge": -0.14, "angle_from_the_leaving_atom": 161}, {"atoms": "Ge2–H10", "group": "H", "length_ang": 1.539, "bond_order": 0.94, "charge": -0.07, "angle_from_the_leaving_atom": 80}], "other_changing_bonds": [{"atoms": "Ge3–H17", "length_ang": 2.586, "bond_order": 0.04}], "other_imaginary_modes_counted_as_real_per_cm": ["57i"]}, {"point": "the products' complex", "molecules": "Ge₂H₆O + GeH₄ + H₂O", "free_energy_at_25_C_kJ_per_mol": {"ωB97M-V": 36.5, "PBE0-D3(BJ)": 46.5, "r²SCAN-D4": 39.4, "LC-ωPBE-D3(BJ)": 38.5, "ωB97M-V in C-PCM": 48.4}, "energy_without_thermal_terms_by_ωB97M-V_kJ_per_mol": 7.5, "centre": "Ge2", "centre's_charge": 0.69, "centre's_neighbours": [{"atoms": "Ge2–Ge3", "group": "GeH₄, which leaves", "length_ang": 4.622, "bond_order": 0, "charge": 0.39}, {"atoms": "Ge2–Ge1", "group": "GeH₃", "length_ang": 2.438, "bond_order": 0.96, "charge": 0.25}, {"atoms": "Ge2–O4", "group": "OH", "length_ang": 1.845, "bond_order": 0.71, "charge": -0.84, "hydrogen_bonds_accepted": 1}, {"atoms": "Ge2–H9", "group": "H", "length_ang": 1.539, "bond_order": 0.95, "charge": -0.09}, {"atoms": "Ge2–H10", "group": "H", "length_ang": 1.543, "bond_order": 0.94, "charge": -0.1}], "imaginary_modes_counted_as_real_per_cm": ["54i"]}], "barrier": {"at_25_C_kJ_per_mol": {"ωB97M-V": 191.4, "PBE0-D3(BJ)": 186.7, "r²SCAN-D4": 183.2, "LC-ωPBE-D3(BJ)": 209.0, "ωB97M-V in C-PCM": 192.0}, "range_over_the_methods_kJ_per_mol": 25.8, "that_range_as_percent_of_ωB97M-V's_barrier": 13, "by_ωB97M-V_it_runs": "from the separate reactants to saddle 1", "its_parts_by_ωB97M-V_kJ_per_mol": {"energy_in_a_vacuum": 175.4, "the_continuum": -19.4, "zero_point_energy": 1.2, "thermal_enthalpy": -0.2, "minus_T_times_entropy": 34.4}, "the_same_rise_by_the_structures'_B3LYP-D4_kJ_per_mol": 195.0}, "rates": [{"celsius": 25, "barrier_by_ωB97M-V_kJ_per_mol": 191.4, "log10_of_the_rate_per_second_in_pure_water": {"ωB97M-V": -20.7, "PBE0-D3(BJ)": -19.9, "r²SCAN-D4": -19.3, "LC-ωPBE-D3(BJ)": -23.8, "ωB97M-V in C-PCM": -20.8}}, {"celsius": 80, "barrier_by_ωB97M-V_kJ_per_mol": 198.3, "log10_of_the_rate_per_second_in_pure_water": {"ωB97M-V": -16.5, "PBE0-D3(BJ)": -15.8, "r²SCAN-D4": -15.2, "LC-ωPBE-D3(BJ)": -19.1, "ωB97M-V in C-PCM": -16.5}}, {"celsius": 160, "barrier_by_ωB97M-V_kJ_per_mol": 208.2, "log10_of_the_rate_per_second_in_pure_water": {"ωB97M-V": -12.2, "PBE0-D3(BJ)": -11.6, "r²SCAN-D4": -11.2, "LC-ωPBE-D3(BJ)": -14.3, "ωB97M-V in C-PCM": -12.2}}], "net_reaction": {"about": "That bond's reaction with the neutral reagent, between separate molecules in the continuum with no explicit water, each at 1 mol/L but for water, which is pure. Against eight measured equilibria, ωB97M-V's net reactions are 28 kJ/mol (109%) too favourable for the four in which HF replaces a borate's OH, and 6 (47%) off on average for the rest.", "smiles": "O + [GeH3][GeH2][GeH3] >> [GeH4] + [OH][GeH2][GeH3]", "free_energy_at_25_C_kJ_per_mol": {"ωB97M-V": 8.3, "PBE0-D3(BJ)": 20.3, "r²SCAN-D4": 10.3, "LC-ωPBE-D3(BJ)": 12.8, "CCSD(T)": 15.0, "ωB97M-V in C-PCM": 9.5}, "energy_without_thermal_terms_by_ωB97M-V_kJ_per_mol": 27.6}, "other_saddles_or_held_points": {"about": "These are the structures' own B3LYP-D4 energies, with no thermal terms, above the reactants' complex. None is on the paths above.", "list": [{"between": ["the products' complex", "an intermediate with the bond broken and a new group on the centre"], "is_a_saddle": true, "energy_kJ_per_mol": 149.3, "changing_bonds_ang": ["Ge–O 2.54", "Ge–H 1.95", "O–H 1.15"]}, {"between": ["the products' complex", "an intermediate with the bond broken and a new group on the centre"], "is_a_saddle": true, "energy_kJ_per_mol": 161.1, "changing_bonds_ang": ["Ge–H 2.73"]}, {"between": ["the reactants' complex", "an intermediate with the bond broken and a new group on the centre"], "is_a_saddle": true, "energy_kJ_per_mol": 187.3, "changing_bonds_ang": ["Ge–Ge 3.74", "Ge–O 3.17", "Ge–O 2.04"]}]}, "starts_in_the_search": 8669, "series": ["Ge–GeH₃, with H or GeH₃ on the centre, in which what changes is the number of GeH₃ groups on the centre", "Ge(GeH₃)–GeH₃, with H or OH on the centre, in which what changes is the number of OH groups on the centre", "Ge(GeH₃)–GeH₃, with H or F on the centre, in which what changes is the number of F groups on the centre", "MH₂ with two M′H₃ groups, one of which leaves, in which what changes is the elements M and M′", "GeH₂(GeH₃)–GeH₃ with each etchant"], "structures_ang": {"the separate cluster": ["Ge 0.078 -1.775 1.013", "Ge -0.942 0.286 0.205", "Ge 0.616 1.564 -1.163", "H 1.325 -1.458 1.865", "H -0.905 -2.591 1.881", "H 0.518 -2.656 -0.175", "H -2.202 -0.053 -0.624", "H -1.400 1.145 1.406", "H -0.028 2.865 -1.689", "H 1.074 0.728 -2.376", "H 1.867 1.945 -0.344"], "the reactants' complex": ["Ge -0.426 -0.398 -2.511", "Ge -1.356 -0.559 -0.266", "Ge -1.052 1.508 0.988", "O 2.447 -0.046 0.305", "O 1.323 -1.123 2.632", "H -0.924 0.883 -3.213", "H -0.832 -1.611 -3.376", "H 1.117 -0.344 -2.462", "H -0.708 -1.747 0.479", "H -2.870 -0.859 -0.365", "H -2.052 2.573 0.488", "H -1.287 1.297 2.498", "H 0.370 2.077 0.798", "H 2.093 -0.474 -0.492", "H 2.060 0.844 0.281", "H 1.710 -0.769 1.799", "H 0.387 -1.251 2.416"], "saddle 1": ["Ge -0.913 -1.753 -0.919", "Ge 0.542 0.184 -1.152", "Ge -1.826 1.726 -0.087", "O 2.374 -0.788 2.074", "O 1.260 1.004 0.551", "H -0.389 -2.942 -1.755", "H -0.909 -2.150 0.570", "H -2.348 -1.403 -1.349", "H 2.001 -0.359 -1.327", "H 0.364 1.207 -2.287", "H -2.651 1.760 -1.436", "H -2.958 1.174 0.873", "H -1.925 3.264 0.290", "H 3.285 -0.981 1.797", "H 1.901 -1.630 1.976", "H 1.710 0.316 1.156", "H 0.482 1.371 1.025"], "the products' complex": ["Ge 1.258 -1.308 0.978", "Ge 2.016 0.762 -0.065", "Ge -2.493 0.472 0.907", "O 0.715 1.397 -1.209", "O -0.210 -0.720 -2.734", "H 2.459 -2.016 1.636", "H 0.197 -1.018 2.055", "H 0.652 -2.240 -0.089", "H 3.202 0.567 -1.026", "H 2.305 1.896 0.939", "H -2.680 -0.156 2.298", "H -3.818 1.108 0.447", "H -2.063 -0.608 -0.097", "H -1.409 1.562 0.985", "H 0.103 0.052 -2.205", "H -0.178 -1.459 -2.108", "H -0.057 1.710 -0.711"]}, "run_times": ["search by a learned potential (OrbMol-v2) plus a model of solvation, 2 runs (11 to 17 atoms): 83 to 954 s each on 16 vCPUs (AMD EPYC, Intel Xeon).", "convergence of saddles, with the descents to their ends, by B3LYP-D4 in C-PCM water, in PySCF, 5 runs (17 atoms): 387 to 1,133 s each on 8 vCPUs (AMD EPYC, Intel Xeon).", "relaxation of the lowest candidates by B3LYP-D4 in C-PCM water, in PySCF, 2 runs (17 atoms): 220 to 246 s each on 8 vCPUs (AMD EPYC).", "vibrations by B3LYP-D4 in C-PCM water, in PySCF, 3 runs (17 atoms): 202 to 285 s each on 16 vCPUs (AMD EPYC, Intel Xeon).", "def2-TZVPD single points in PySCF, in four functionals in SMD water, and in ωB97M-V also in C-PCM and a vacuum, 9 runs (3 to 17 atoms): 18 to 456 s each on 4 vCPUs (AMD EPYC, Intel Xeon).", "relaxation of the lowest candidates by B3LYP-D4 in C-PCM water, in PySCF, 5 runs (3 to 11 atoms): 16 to 58 s each on 4 vCPUs (AMD EPYC).", "vibrations by B3LYP-D4 in C-PCM water, in PySCF, 5 runs (3 to 11 atoms): 7 to 227 s each on 4 vCPUs (AMD EPYC).", "search by a learned potential (OrbMol-v2) plus a model of solvation, 4 runs (3 to 9 atoms): 10 to 26 s each on 4 vCPUs (AMD EPYC)."]}